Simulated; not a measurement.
{"formula": "Na6HgF12", "space_group": "R-3", "property": "electric field gradients and quadrupole couplings", "method": {"name": "r²SCAN", "program": "dft", "known_error": "These runs use the DFT code's usual PAW data, as the ground state did."}, "notes": ["The gradients are for atoms at rest. Vzz is the tensor's principal value of largest size. A coupling is the size of eQVzz/h, for the isotope's tabulated quadrupole moment Q (Stone, IAEA, INDC(NDS)-0833, 2021). A site's number counts its element's sites in the structure's order.", "Spin–orbit coupling is left out, which can move the gradients at and beside Hg. In our tests it moved some heavy elements' by next to nothing, and Bi's in Bi₂Se₃ by over half.", "We haven't compared a gradient at Hg with measurement, so the known error doesn't cover it.", "The gradients are those of the magnetic state, whose order, uneven filling of the orbitals or slight distortion can give a site a gradient or an asymmetry that the structure's symmetry forbids. Where it makes a site's atoms differ, the largest is given. An NQR line leaves out the hyperfine field of that order, which would split it.", "The remaining notes are on the crystal's structure and ground state.", "Without a U, r²SCAN can turn an insulating oxide or halide with moments into a metal.", "r²SCAN can give a metal moments that are too large, or that the real one lacks, and can choose the wrong order."], "caution": "Some of these results are doubtful; see the notes after them.", "structure": {"cell": {"a": 9.899, "c": 9.313}, "sites": [["Na", "18f", 0.0596, 0.2599, 0.6445], ["Hg", "3a", 0, 0, 0], ["F", "18f", 0.0523, 0.2023, 0.8889], ["F", "18f", 0.0583, 0.2383, 0.3959]], "relaxed_in": "r²SCAN", "starting_structure": "a calculated one from the Alexandria database"}, "values": {"sites": {"Na": {"Vzz_1e21_V_per_m2": 0.66, "asymmetry": 0.73, "isotope": "23Na", "quadrupole_coupling_size_MHz": 1.66, "highest_NQR_line_MHz": 0.899}, "Hg": {"Vzz_1e21_V_per_m2": 8.86, "asymmetry": 0.0, "Vzz_axis": "along c", "isotope": "201Hg", "quadrupole_coupling_size_MHz": 82.9, "highest_NQR_line_MHz": 41.5}, "F1": {"Vzz_1e21_V_per_m2": 19.7, "asymmetry": 0.03}, "F2": {"Vzz_1e21_V_per_m2": 16.1, "asymmetry": 0.07}}}, "ground_state": {"method": "r²SCAN", "program": "dft", "energy_above_hull_meV_per_atom": 51, "magnetic_order": "ferromagnetic"}, "notes_on_the_results": {"notes": ["At Na, F1 and F2, a coarser mesh of k-points may change the gradient by up to a quarter, or by 0.04 × 10²¹ V/m² where it is small.", "The remaining notes are on the crystal's structure and ground state.", "The Hg ions lie on a symmetry axis and, by a rough count from the net moment, may have their d level partly filled. Uniform strains that split it led to no clearly lower state, but no run started from a Jahn–Teller distortion that alternates from ion to ion. So r²SCAN could have missed a gap that needs such a distortion, or an order of the orbitals or charges.", "The ground state's Fermi level lies about 0.2 eV above a gap of about 0.7 eV, with 1 electron between them for every 19 atoms."]}, "run_times": {"this_property": ["r²SCAN single point with electric field gradients (19 atoms, 800 k-points, spin-polarised): 91 s on 16 vCPUs (Intel Xeon).", "r²SCAN single point with electric field gradients on a coarser k-mesh as a check (19 atoms, 325 k-points, spin-polarised): 78 s on 4 vCPUs (Intel Xeon).", "Together these used 29 vCPU-minutes."]}}